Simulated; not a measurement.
{"property": "how strain changes a point defect's energies", "host": "hcp Ru", "formula": "Ru", "defect": "a vacancy of Ru", "symbol": "v_Ru", "method": "Plane-wave PAW DFT, in a supercell of 96 sites with 6×6×6 k-points, Methfessel–Paxton smearing of 0.2 eV and the defect's own symmetry, at 0 K and without vibrations, dispersion or spin–orbit coupling. It started on that site and was rattled and relaxed, and no other site was searched. PBEsol relaxed the atoms to 0.005 eV/Å without strain, and to 0.01 at each strain of the series. r²SCAN and RPBE each moved the atoms again, without strain. Each method has its own lattice and elastic constants, and its cutoff's middle is 390 eV in PBEsol, 450 eV in r²SCAN and 390 eV in RPBE. Each relaxed cell was searched for lower electronic states of that symmetry. A strained one starts from the unstrained structure and magnetic order, so another form may come lower under strain. Dipoles come from the stress less the perfect supercell's, averaged over the defect's own symmetry.", "known_error": "On about 4×4×4 k-points the main method (PBEsol, or RPBE in Fe, Co and Ni) missed 63 measured volumes of solutes and vacancies in elemental metals by just over 25% of their mean size on average, with every clear sign right, which narrowly fails a mark that was set beforehand. It was worst in iron and for both vacancies that were checked, whose contractions came out about twice the measured ones. No compound was checked. The series' departures from straight lines depend on the k-mesh, and are unsure.", "definitions": "Strain and stress are positive in tension. The conventional cell's a lies along x and its b in the plane of x and y, and tensors are listed as xx, yy, zz, yz, xz and xy. The elastic dipole is minus the formation energy's slope in the strain, with the atoms' chemical potentials fixed. The relaxation volume is that energy's slope in the pressure, where 1 Å³ is 6.24 meV/GPa. It's the crystal's change of volume at a fixed number of sites. An atom's listed neighbours are only its nearest, and may leave out bonds that are over about a tenth longer. So these volumes and the series leave out the new site that a vacancy's atom may take elsewhere, which its formation volume and enthalpy would include. Under biaxial strain the crystal is a film on the named plane with a free face, and under uniaxial stress a bar along the named direction with free sides, both by linear elasticity.", "notes": ["In this host the slopes under biaxial strain or uniaxial stress may depend on the k-mesh. In three of eight repeats on a finer k-mesh in non-cubic metals, a single defect's slope under biaxial strain or uniaxial stress moved by 12 to 17%, while its volume held."], "host_crystal": {"space_group": "P6_3/mmc", "a_b_c_Å": {"PBEsol": [2.691, 2.691, 4.247], "r²SCAN": [2.704, 2.704, 4.262], "RPBE": [2.734, 2.734, 4.312]}, "volume_per_atom_Å3": {"PBEsol": 13.32, "r²SCAN": 13.49, "RPBE": 13.96}, "bulk_modulus_GPa": {"PBEsol": 347, "r²SCAN": 338, "RPBE": 296}, "elastic_constants_in_PBEsol_GPa": {"C11": 630, "C12": 203, "C13": 189, "C33": 711, "C44": 209, "C66": 214}}, "structure_in_PBEsol": {"point_group_within_0.04_Å": "-6m2", "in_words": "A site of Ru, which in the perfect crystal has 12 neighbours at a mean 2.66 Å, is empty, with 12 Ru at 2.60 to 2.68 Å from its middle.", "nearest_atoms_Å": ["Ru 1.32 -0.76 2.11", "Ru 1.32 -0.76 -2.11", "Ru 0.00 1.52 2.11", "Ru -1.32 -0.76 2.11", "Ru 0.00 1.52 -2.11", "Ru -1.32 -0.76 -2.11", "Ru -1.34 2.32 0.00", "Ru -2.68 0.00 0.00", "Ru 1.34 -2.32 0.00", "Ru 2.68 0.00 0.00", "Ru -1.34 -2.32 0.00", "Ru 1.34 2.32 0.00"]}, "elastic_dipole_eV": {"PBEsol": [-8.9, -8.9, -9.3, 0.0, 0.0, 0.0], "r²SCAN": [-8.7, -8.7, -9.2, 0.0, 0.0, 0.0], "RPBE": [-7.5, -7.5, -8.0, 0.0, 0.0, 0.0]}, "relaxation_volume_Å3": {"PBEsol": -4.2, "r²SCAN": -4.2, "RPBE": -4.2}, "slopes_of_the_formation_energy": {"meV_per_%_of_biaxial_strain": {"(0 0 1)": {"PBEsol": 129, "r²SCAN": 125, "RPBE": 109}}, "meV_per_%_of_strain_under_uniaxial_stress": {"[1 0 0]": {"PBEsol": 47, "r²SCAN": 46, "RPBE": 41}}}, "agreement_of_the_methods": "Each of the defect's volumes and slopes has 3 methods. Of the 3 that aren't close to zero, they agree on every sign, and their range is a median 14% of the largest size.", "series_in_PBEsol": {"hydrostatic_pressure": {"volume_change_%": [-1.5, 0.0, 1.5], "pressure_GPa": [5.41, 0.0, -5.01], "defect": {"change_in_formation_energy_meV": [-145, 0, 126], "mean_distance_from_an_empty_site_of_Ru_to_its_neighbours_Å": [2.623, 2.641, 2.659]}}, "biaxial_strain_on_(0 0 1)": {"strain_%": [-2.0, -1.0, 0.0, 1.0, 2.0], "stress_GPa": [-16.55, -7.79, 0.0, 6.87, 12.88], "volume_change_per_unit_strain": 1.47, "defect": {"change_in_formation_energy_meV": [-335, -148, 0, 109, 176], "mean_distance_from_an_empty_site_of_Ru_to_its_neighbours_Å": [2.61, 2.625, 2.641, 2.656, 2.671]}}, "uniaxial_stress_along_[1 0 0]": {"strain_%": [-1.0, 0.0, 1.0], "stress_GPa": [-5.65, 0.0, 5.15], "volume_change_per_unit_strain": 0.54, "defect": {"change_in_formation_energy_meV": [-57, 0, 38], "mean_distance_from_an_empty_site_of_Ru_to_its_neighbours_Å": [2.635, 2.641, 2.646]}}}, "run_times": ["PBEsol relaxation, in the DFT code (95 atoms): 21 s on 32 vCPUs (AMD EPYC).", "PBEsol relaxation and search for lower states of the perfect supercell, in the DFT code (96 atoms): 78 s on 32 vCPUs (AMD EPYC).", "PBEsol relaxation and search for lower states, in the DFT code (95 atoms): 213 s on 32 vCPUs (AMD EPYC).", "PBEsol relaxations and searches for lower states under strain of the perfect supercell, in the DFT code, 3 runs (96 atoms): 152 to 347 s each on 32 vCPUs (AMD EPYC).", "PBEsol relaxations and searches for lower states under strain, in the DFT code, 3 runs (95 atoms): 492 to 952 s each on 32 vCPUs (AMD EPYC).", "r²SCAN relaxation and search for lower states of the perfect supercell, in the DFT code (96 atoms): 107 s on 32 vCPUs (AMD EPYC).", "r²SCAN relaxation and search for lower states, in the DFT code (95 atoms): 370 s on 32 vCPUs (AMD EPYC).", "RPBE relaxation and search for lower states of the perfect supercell, in the DFT code (96 atoms): 71 s on 32 vCPUs (AMD EPYC).", "RPBE relaxation and search for lower states, in the DFT code (95 atoms): 232 s on 32 vCPUs (AMD EPYC)."]}